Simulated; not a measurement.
{"formula": "LaMg3Bi3", "space_group": "R-3", "property": "refractive index and optical absorption", "method": {"name": "r²SCAN with spin–orbit coupling, by independent particles, with the shift that would give HSE06's gap without the coupling, and without excitons, local fields or phonons", "program": "dft", "known_error": "In our tests it missed 15 measured gaps of compounds of Tl, Pb or Bi by 0.4 eV on average, mostly too low, and eight refractive indices were 4% too high."}, "notes": ["Each transition is smeared by 0.1 eV, which limits how well an onset is placed.", "r²SCAN misplaces the f levels of La, so the transitions from or to them are unreliable.", "The remaining notes are on the crystal's structure and ground state.", "Without spin–orbit coupling, the gap in r²SCAN+rVV10 of a compound of Pb, Bi or Po can be far wider than the real one, as it is in PbTe and Bi₂Te₃.", "With spin–orbit coupling a gap in r²SCAN+rVV10 is usually too narrow, so it needn't be nearer the real one than the gap without."], "structure": {"cell": {"a": 8.25, "c": 22.95}, "sites": [["La", "6c", 0, 0, 0.1663], ["Mg", "18f", 0.0022, 0.3343, 0.6235], ["Bi", "18f", 0.0014, 0.3319, 0.42]], "relaxed_in": "r²SCAN+rVV10", "starting_structure": "a guess, made by putting other elements into another crystal's structure, and relaxing or resizing it with learned potentials"}, "values": {"refractive_index_at_long_wavelengths": 3.79, "electronic_permittivity": 14.4, "refractive_index_at_589_nm": 4.26, "refractive_index_at_589_nm_by_polarisation": {"across c": 4.34, "along c": 4.11}, "birefringence_at_long_wavelengths": 0.25, "birefringence_at_589_nm": 0.229, "abbe_number": null, "onset_of_direct_absorption_at_1_per_μm_eV": 0.92, "onset_above_band_gap_eV": 0.36, "onset_of_direct_absorption_at_10_per_μm_eV": 1.26, "direct_absorption_at_589_nm_per_μm": 39, "efficiency_of_an_ideal_solar_cell_0.5_μm_thick_by_direct_absorption_percent": 13.8}, "ground_state": {"method": "r²SCAN+rVV10", "program": "dft", "energy_above_hull_meV_per_atom": 0, "magnetic_order": "none"}, "notes_on_the_results": {"notes": ["Every transition is moved down by 0.06 eV, which without the coupling would make the least direct gap 1.39 eV, as in HSE06. The coupling narrows r²SCAN's least direct gap by 0.47 eV, to 0.98 eV, which the shift makes 0.92 eV. It narrows r²SCAN's band gap by 0.48 eV, and the same change turns the 1.04 eV in HSE06 into 0.56 eV.", "The polarisations' onsets lie close together: their spread, from where one reaches 1 per μm to where all do, is 0.05 eV.", "Up to 8 eV, the mean ε₂, smoothed, has a peak of 17 at 2.5 eV.", "Light of 589 nm lies above the direct gap, so the index there is the real part of a complex one, which we haven't tested and which can change fast with the wavelength. The mean index doesn't rise from 656 nm to 486, where it is 4.13 and 3.64, so it has no Abbe number.", "Sunlight (AM1.5G) offers 64.2 mA/cm² above the band gap of 0.56 eV, of which a film 500 nm thick on a mirror, with no reflection at its front, absorbs 51.3 by direct transitions. With only the radiative loss of a perfect absorber with that gap, a film's efficiency would be 13.8%.", "Without the coupling, by the same functional and shift, absorption would reach 1 per μm at 1.39 eV, which is 0.35 eV above its band gap of 1.04 eV; at 589 nm the absorption would be 36 per μm and the index 4.51; a film's efficiency would be 22.8%."]}, "run_times": {"this_property": ["r²SCAN single point, 2 runs (14 atoms): 7 s (25 k-points) and 18 s (98 k-points) on 4 vCPUs (AMD EPYC).", "r²SCAN single point with band energies, 2 runs (14 atoms, 25 k-points): 8 s (bands at 32 k-points) and 15 s (bands at 44 k-points) on 16 vCPUs (AMD EPYC).", "r²SCAN single point with band energies (14 atoms, 25 k-points, bands at 15 k-points): 11 s on 4 vCPUs (AMD EPYC).", "HSE06 single point with band energies (14 atoms, 50 k-points, bands at 4 k-points): 46 s on 16 vCPUs (AMD EPYC).", "r²SCAN+SOC single point with band energies (14 atoms, 25 k-points, with a search for the band edges over many further k-points): 26 s on 16 vCPUs (AMD EPYC).", "r²SCAN+SOC single point with independent-particle optics (14 atoms, 98 k-points, 784-point k-mesh for the optics, 204 empty bands): 36 min on 16 vCPUs (AMD EPYC).", "r²SCAN single point with independent-particle optics (14 atoms, 98 k-points, 784-point k-mesh for the optics, 102 empty bands): 2.5 min on 16 vCPUs (AMD EPYC).", "r²SCAN single point with independent-particle optics (14 atoms, 50 k-points, 102 empty bands): 9.4 min on 4 vCPUs (AMD EPYC).", "Together these used 11 vCPU-hours."]}}